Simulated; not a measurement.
{"molecule": "Ta(NtBu)H", "what": "How (tert-butylimido)hydridotantalum ionises, takes up an electron and breaks into ions, in the gas", "formula": "C4H10NTa", "ligands": {"NtBu": "tert-butylimido"}, "about": "Each species is calculated as one molecule in vacuum, in its lowest form found. Molecules are chosen to fill series, and some have never been made.", "series": ["The ions of M(NtBu)H, in the gas", "The ions of Ta(NtBu)X, in the gas", "The ions of Ta(NtBu)Hₙ, in the gas", "Ions by the loss of NtBu from M(NtBu)H, in the gas", "Ions by the loss of NtBu from Ta(NtBu)X, in the gas", "Ions by the loss of NtBu from Ta(NtBu)Hₙ, in the gas", "Ions by the loss of H from M(NtBu)H, in the gas", "Ions by the loss of X from Ta(NtBu)X, in the gas", "Ions by the loss of H from Ta(NtBu)Hₙ, in the gas"], "method": {"program": "PySCF 2.15.1, with density fitting. Our own code converges most of its orbitals, by direct minimisation, moves the atoms, and does some of its sums in a faster order.", "structures": "Relaxed in ωB97X-D3(BJ) and def2-TZVP (def2-SVP on C and H past 12 atoms), with core potentials beyond Kr, and with diffuse s and p functions for an anion. Differences of its forces gave the harmonic vibrations. Hirshfeld's charges and spins rest on spherical, spin-restricted Hartree–Fock atoms in their ground configurations, with fractional fillings.", "search": "A neutral's shapes, conformers and spins were searched with the learned potential OrbMol-v2, and then with DFT. Each ion was relaxed in its likely spins, first in def2-SVP, from the neutral's structure, from forms that the potential proposed and, with up to 8 atoms, from stretched and bent ones. It's the lowest form that any start reached, even if its bonds changed. Other isomers weren't searched for, and may lie lower.", "energies": "Differences of single points on those structures, with all electrons and scalar relativity (X2C), in x2c-TZVPPall with diffuse s, p and d functions (on H, x2c-TZVPall with a diffuse s). Each electronic state is the lowest found in ωB97X-D3(BJ), and the other methods start from it. Open shells are unrestricted, and so is a singlet where that was found to lower it. The main method is ωB97M-V, whose VV10 term is added after convergence, and B2GP-PLYP is a double hybrid. Each species has the spin that is lowest in ωB97M-V, unless all three other functionals put another lower. PBE0, and r²SCAN more so, tend to spread a hole or an extra electron too widely, which makes such ions too stable. An anion counts only if it holds its electron, in ωB97M-V and at its own structure, since the energy of one that doesn't depends on the basis.", "CCSD(T)": "On BHandHLYP's determinant of the same state, in x2c-QZVPPall with diffuse s to f functions (on H, x2c-TZVPPall with diffuse s and p). The empty orbitals are cut to the natural ones with fillings over about 10⁻⁴, and MP2 adds the rest. The valence is correlated, with the outer core of groups 1 to 12 and the filled d shell of groups 13 and 14. It isn't extrapolated to a complete basis.", "shared_terms": "Every method's value includes the same spin–orbit shift, from two-component X2C with Boettger's screening, in a split-valence basis, with 30% exact and 70% non-collinear Slater exchange, whose spin part is scaled where a transition metal's spin would otherwise change. In tests that scaling itself lowered a state by up to 0.14 eV (2% of an ionisation energy), and which states had it isn't recorded. The shift can also miss much of a degenerate level's lowering, which matters most in small radicals of heavy metals. Adiabatic values and thresholds are for 0 K, with the same unscaled zero-point energies. Vertical ones have none. An affinity is positive where the anion lies below the neutral.", "neutrals_whose_search_was_refined_in_PBE0-D3(BJ)_in_dft": ["TaH"]}, "checks_against_measurements": ["On 24 measured vertical ionisation energies of transition metals' compounds (d⁰ and d¹⁰ halides and oxides, metallocenes and two carbonyls), ωB97M-V is off by a mean of 0.22 eV (2.3%), which passes the limit of 5% that was set beforehand, as do its trends. It had no case like this one, so this counts as unchecked.", "On 23 measured adiabatic ionisation energies of transition metals' compounds (small oxides, carbonyls, Cp compounds and three monofluorides), ωB97M-V is off by a mean of 0.22 eV (2.9%), which passes the limit of 5% that was set beforehand, as do its trends. It had no case like this one, so this counts as unchecked.", "On 36 measured adiabatic electron affinities of transition metals' compounds (mostly oxides and carbonyls, with only two halides), ωB97M-V is off by a mean of 0.20 eV (9.8%), which passes the limit of 12% that was set beforehand, as do its trends. It had no case like this one, so this counts as unchecked.", "On 14 measured vertical detachment energies (two thirds of them of metal halides' closed-shell anions), ωB97M-V is off by a mean of 0.13 eV (2.7%), but that is too few to judge. It gave no value for 1 more. Its mean signed error is -2.0%, and its largest is 0.22 eV. Its differences between related molecules are 17% off, and 5 of the 5 that are clearly not zero have the right sign. The other methods' mean errors are PBE0-D3(BJ) 11.1% on 14, r²SCAN-D4 15.0% on 14, B2GP-PLYP-D3(BJ) 5.4% on 14, CCSD(T) 1.2% on 14.", "On 16 measured thresholds of dissociative ionisation (of halomethanes, three hydrides and three carbonyls), ωB97M-V is off by a mean of 0.25 eV (2.1%), which passes the limit of 3% that was set beforehand, as do its trends. It had no case like this one, so this counts as unchecked.", "Vertical affinities and the other thresholds have no check of their own."], "check_of_the_search": "120 of these molecules, of up to 25 atoms, were drawn at random and calculated again from other starts, with twice the search. Of 63 main-group ones, 59 kept their ionisation energies and adiabatic affinity within 0.05 eV (about 0.5% of an ionisation energy), and in 1 a value changed by over 0.2 eV or only one search found the ion. Of 57 with a transition metal, 54 kept their ionisation energies and adiabatic affinity within 0.05 eV (about 0.5% of an ionisation energy), and in none a value changed by over 0.2 eV or only one search found the ion.", "check_in_a_second_code": "Psi4 1.11 repeated ωB97M-V's single points for 56 small molecules drawn at random, from its own first guess and with no search for the electronic state. Of 99 adiabatic ionisation energies and affinities, 88 agree within 0.02 eV (about 0.2% of an ionisation energy, or 1% of an affinity), and 9 differ by over 0.1 eV. In 8 of those Psi4's total energies are the higher, as they would be if it stopped in a higher state. The median difference is 0.3 meV. ", "doubts": ["Some of these results are doubtful; see the notes after them."], "ionisation": {"vertical_ionisation_energy": {"eV": {"ωB97M-V": 6.67, "PBE0-D3(BJ)": 6.58, "r²SCAN-D4": 6.62, "B2GP-PLYP-D3(BJ)": 6.48, "CCSD(T)": 6.6}, "agreement": "They agree on its sign, and span 0.19 eV (3% of ωB97M-V's)."}, "adiabatic_ionisation_energy": {"eV": {"ωB97M-V": 6.57, "PBE0-D3(BJ)": 6.48, "r²SCAN-D4": 6.53, "B2GP-PLYP-D3(BJ)": 6.38, "CCSD(T)": 6.54}, "agreement": "They agree on its sign, and span 0.19 eV (3% of ωB97M-V's).", "of_which_eV": {"zero-point": 0.03}}, "the_ion's_relaxation_from_the_neutral's_structure_in_ωB97M-V_eV": -0.13, "the_orbital_that_is_emptied_in_ωB97M-V": {"percent_on": {"Ta 5d": 50, "Ta 6s": 40, "beyond the free atoms' filled and partly filled shells": 6}, "rms_radius_Å": 1.6, "note": "One of the two states is a broken-symmetry singlet, which can make this orbital too local.", "without_that_electron_it_is_a": "doublet"}}, "attachment": {"vertical_electron_affinity": {"eV": {"ωB97M-V": 0.83, "PBE0-D3(BJ)": 0.81, "r²SCAN-D4": 0.77, "B2GP-PLYP-D3(BJ)": 0.68, "CCSD(T)": 0.92}, "agreement": "They agree on its sign, and span 0.24 eV (29% of ωB97M-V's)."}, "adiabatic_electron_affinity": {"eV": {"ωB97M-V": 0.98, "PBE0-D3(BJ)": 0.87, "r²SCAN-D4": 0.84, "B2GP-PLYP-D3(BJ)": 0.79, "CCSD(T)": 1.03}, "agreement": "They agree on its sign, and span 0.24 eV (24% of ωB97M-V's).", "of_which_eV": {"zero-point": 0.07}}, "anion's_vertical_detachment_energy": {"eV": {"ωB97M-V": 1.13, "PBE0-D3(BJ)": 1.06, "r²SCAN-D4": 1.04, "B2GP-PLYP-D3(BJ)": 0.95, "CCSD(T)": 1.18}, "agreement": "They agree on its sign, and span 0.23 eV (20% of ωB97M-V's)."}, "the_ion's_relaxation_from_the_neutral's_structure_in_ωB97M-V_eV": -0.08, "the_extra_electron's_orbital_in_the_relaxed_anion_in_ωB97M-V": {"percent_on": {"Ta 5d": 85, "Ta 6s": 12}, "rms_radius_Å": 1.5, "note": "One of the two states is a broken-symmetry singlet, which can make this orbital too local.", "without_that_electron_it_is_a": "singlet"}}, "breaking": {"a_threshold_is": "The least energy that an electron has to bring, for two parts at rest in their lowest forms. An ion can appear later than that, since no barrier or rate of breaking is calculated, and attachment happens only at the molecule's resonances, which aren't calculated either. A negative threshold means that the step gives out energy. To break a bond into neutrals or an ion pair, an electron usually has to excite the molecule first, which can take several eV more than the energy given. Only the breaks that are listed were calculated, and another, such as one within a ligand or the loss of H2 or HX, may need less.", "breaks": [{"parts": [{"species": "TaH", "name": "tantalum monohydride", "spins": {"TaH": "triplet", "TaH⁺": "quartet", "TaH⁻": "quartet"}, "in_ωB97M-V_eV": {"adiabatic ionisation energy": 7.33, "adiabatic electron affinity": 0.7}}, {"species": "NtBu", "name": "tert-butylnitrene", "spins": {"NtBu": "triplet", "NtBu⁺": "doublet", "NtBu⁻": "doublet"}, "in_ωB97M-V_eV": {"adiabatic ionisation energy, to NtBu⁺ (rearranged)": 6.0, "adiabatic electron affinity": 0.28}, "notes": ["NtBu⁺ has 1 stretched or broken C–C bond (2.60 Å) and 1 new C–N contact at a bonding distance (1.42 Å)."]}], "thresholds": [{"bond dissociation energy at 0 K": "Ta(NtBu)H → TaH + NtBu", "eV": {"ωB97M-V": 5.97, "PBE0-D3(BJ)": 6.23, "r²SCAN-D4": 6.19, "B2GP-PLYP-D3(BJ)": 6.47, "CCSD(T)": 6.28}, "agreement": "They agree on its sign, and span 0.50 eV (8% of ωB97M-V's).", "of_which_eV": {"zero-point": -0.13}}, {"dissociative ionisation": "e⁻ + Ta(NtBu)H → TaH⁺ + NtBu + 2 e⁻", "eV": {"ωB97M-V": 13.14, "PBE0-D3(BJ)": 13.17, "r²SCAN-D4": 13.24, "B2GP-PLYP-D3(BJ)": 13.54, "CCSD(T)": 13.44}, "agreement": "They agree on its sign, and span 0.40 eV (3% of ωB97M-V's).", "of_which_eV": {"zero-point": -0.12}, "dissociation_energy_of_Ta(NtBu)H⁺_into_these_in_ωB97M-V_eV": 6.42}, {"dissociative ionisation": "e⁻ + Ta(NtBu)H → TaH + NtBu⁺ (rearranged) + 2 e⁻", "eV": {"ωB97M-V": 11.97, "PBE0-D3(BJ)": 12.15, "r²SCAN-D4": 12.09, "B2GP-PLYP-D3(BJ)": 12.48, "CCSD(T)": 12.43}, "agreement": "They agree on its sign, and span 0.51 eV (4% of ωB97M-V's).", "of_which_eV": {"zero-point": -0.13}, "dissociation_energy_of_Ta(NtBu)H⁺_into_these_in_ωB97M-V_eV": 5.09}, {"dissociative attachment": "e⁻ + Ta(NtBu)H → TaH⁻ + NtBu", "eV": {"ωB97M-V": 5.18, "PBE0-D3(BJ)": 5.26, "r²SCAN-D4": 5.33, "B2GP-PLYP-D3(BJ)": 5.73, "CCSD(T)": 5.4}, "agreement": "They agree on its sign, and span 0.55 eV (11% of ωB97M-V's).", "of_which_eV": {"zero-point": -0.16}, "dissociation_energy_of_Ta(NtBu)H⁻_into_these_in_ωB97M-V_eV": 6.09}, {"dissociative attachment": "e⁻ + Ta(NtBu)H → TaH + NtBu⁻", "eV": {"ωB97M-V": 5.69, "PBE0-D3(BJ)": 6.03, "r²SCAN-D4": 5.9, "B2GP-PLYP-D3(BJ)": 6.23, "CCSD(T)": 5.96}, "agreement": "They agree on its sign, and span 0.54 eV (9% of ωB97M-V's).", "of_which_eV": {"zero-point": -0.21}, "dissociation_energy_of_Ta(NtBu)H⁻_into_these_in_ωB97M-V_eV": 6.51}, {"ion pair": "e⁻ + Ta(NtBu)H → TaH⁻ + NtBu⁺ (rearranged) + e⁻", "eV": {"ωB97M-V": 11.19, "PBE0-D3(BJ)": 11.18, "r²SCAN-D4": 11.23, "B2GP-PLYP-D3(BJ)": 11.74, "CCSD(T)": 11.55}, "agreement": "They agree on its sign, and span 0.56 eV (5% of ωB97M-V's).", "of_which_eV": {"zero-point": -0.16}}]}, {"parts": [{"species": "Ta(NtBu)", "name": "(tert-butylimido)tantalum", "spins": {"Ta(NtBu)": "doublet", "Ta(NtBu)⁺": "singlet", "Ta(NtBu)⁻": "triplet"}, "in_ωB97M-V_eV": {"adiabatic ionisation energy": 6.89, "adiabatic electron affinity": 0.41}}, {"species": "H", "name": "hydrogen atom", "spins": {"H": "doublet", "H⁺": "singlet", "H⁻": "singlet"}, "in_ωB97M-V_eV": {"adiabatic ionisation energy": 13.45, "adiabatic electron affinity": 0.76}}], "thresholds": [{"bond dissociation energy at 0 K": "Ta(NtBu)H → Ta(NtBu) + H", "eV": {"ωB97M-V": 2.67, "PBE0-D3(BJ)": 2.74, "r²SCAN-D4": 2.96, "B2GP-PLYP-D3(BJ)": 2.58, "CCSD(T)": 2.6}, "agreement": "They agree on its sign, and span 0.38 eV (14% of ωB97M-V's).", "of_which_eV": {"zero-point": -0.15}}, {"dissociative ionisation": "e⁻ + Ta(NtBu)H → Ta(NtBu)⁺ + H + 2 e⁻", "eV": {"ωB97M-V": 9.42, "PBE0-D3(BJ)": 9.35, "r²SCAN-D4": 9.46, "B2GP-PLYP-D3(BJ)": 9.22, "CCSD(T)": 9.43}, "agreement": "They agree on its sign, and span 0.24 eV (3% of ωB97M-V's).", "of_which_eV": {"zero-point": -0.14}, "dissociation_energy_of_Ta(NtBu)H⁺_into_these_in_ωB97M-V_eV": 2.8}, {"dissociative ionisation": "e⁻ + Ta(NtBu)H → Ta(NtBu) + H⁺ + 2 e⁻", "eV": {"ωB97M-V": 16.12, "PBE0-D3(BJ)": 16.38, "r²SCAN-D4": 16.57, "B2GP-PLYP-D3(BJ)": 16.16, "CCSD(T)": 16.2}, "agreement": "They agree on its sign, and span 0.45 eV (3% of ωB97M-V's).", "of_which_eV": {"zero-point": -0.15}, "dissociation_energy_of_Ta(NtBu)H⁺_into_these_in_ωB97M-V_eV": 9.36}, {"dissociative attachment": "e⁻ + Ta(NtBu)H → Ta(NtBu)⁻ + H", "eV": {"ωB97M-V": 2.1, "PBE0-D3(BJ)": 2.04, "r²SCAN-D4": 2.18, "B2GP-PLYP-D3(BJ)": 2.21, "CCSD(T)": 1.95}, "agreement": "They agree on its sign, and span 0.26 eV (12% of ωB97M-V's).", "of_which_eV": {"zero-point": -0.19}, "dissociation_energy_of_Ta(NtBu)H⁻_into_these_in_ωB97M-V_eV": 3.2}, {"dissociative attachment": "e⁻ + Ta(NtBu)H → Ta(NtBu) + H⁻", "eV": {"ωB97M-V": 1.9, "PBE0-D3(BJ)": 2.16, "r²SCAN-D4": 2.28, "B2GP-PLYP-D3(BJ)": 2.08, "CCSD(T)": 1.88}, "agreement": "They agree on its sign, and span 0.40 eV (21% of ωB97M-V's).", "of_which_eV": {"zero-point": -0.15}, "dissociation_energy_of_Ta(NtBu)H⁻_into_these_in_ωB97M-V_eV": 2.84}, {"ion pair": "e⁻ + Ta(NtBu)H → Ta(NtBu)⁺ + H⁻ + e⁻", "eV": {"ωB97M-V": 8.65, "PBE0-D3(BJ)": 8.76, "r²SCAN-D4": 8.78, "B2GP-PLYP-D3(BJ)": 8.71, "CCSD(T)": 8.71}, "agreement": "They agree on its sign, and span 0.13 eV (2% of ωB97M-V's).", "of_which_eV": {"zero-point": -0.14}}]}], "notes": ["In ωB97M-V the lowest dissociative ionisation here is e⁻ + Ta(NtBu)H → Ta(NtBu)⁺ + H + 2 e⁻, at 9.42 eV. It's the lowest in the other methods too.", "In ωB97M-V the lowest dissociative attachment here is e⁻ + Ta(NtBu)H → Ta(NtBu) + H⁻, at 1.90 eV. Another is lower in PBE0-D3(BJ) and r²SCAN-D4."]}, "structures": [{"species": "Ta(NtBu)H", "spin": "singlet", "⟨S²⟩_in_ωB97M-V": 0.61, "spins_relaxed": ["singlet", "triplet"], "electronic_energies_of_other_low_spins_over_this_one_eV": {"triplet": {"ωB97M-V": 0.06, "PBE0-D3(BJ)": -0.04, "r²SCAN-D4": -0.01, "B2GP-PLYP-D3(BJ)": 0.05}}, "starts_relaxed": {"by the learned potential": 66, "by DFT": 4}, "in_ωB97X-D3(BJ)": {"parts": [{"part": "Ta", "count": 1, "Hirshfeld_charge_e": 0.37, "Hirshfeld_spin": 0.0}, {"part": "NtBu", "count": 1, "distances_Å": {"Ta–N": 1.734}, "Hirshfeld_charge_e": -0.22, "Hirshfeld_spin": 0.0}, {"part": "H", "count": 1, "distances_Å": {"Ta–H": 1.79}, "Hirshfeld_charge_e": -0.15, "Hirshfeld_spin": 0.0}], "angles_degrees": {"H–Ta–N": [104]}, "zero_point_energy_eV": 3.602, "atoms_Å": "Ta 0.000 0.000 0.000; C -1.086 3.569 1.152; C -1.943 2.452 0.540; C -2.500 2.890 -0.821; C -3.088 2.075 1.490; N -1.108 1.290 0.342; H -0.254 3.823 0.479; H -0.665 3.243 2.116; H -1.691 4.474 1.322; H -3.092 2.078 -1.272; H -3.146 3.775 -0.710; H -1.676 3.139 -1.508; H -2.688 1.739 2.459; H -3.689 1.258 1.062; H -3.748 2.940 1.665; H 1.180 0.720 -1.138"}}, {"species": "Ta(NtBu)H⁺", "spin": "doublet", "⟨S²⟩_in_ωB97M-V": 0.75, "starts_relaxed": {"by the learned potential": 24, "by DFT": 3}, "in_ωB97X-D3(BJ)": {"parts": [{"part": "Ta", "count": 1, "Hirshfeld_charge_e": 1.01, "Hirshfeld_spin": 1.03}, {"part": "NtBu", "count": 1, "distances_Å": {"Ta–N": 1.703}, "Hirshfeld_charge_e": 0.05, "Hirshfeld_spin": -0.03}, {"part": "H", "count": 1, "distances_Å": {"Ta–H": 1.743}, "Hirshfeld_charge_e": -0.07, "Hirshfeld_spin": 0.0}], "angles_degrees": {"H–Ta–N": [95]}, "zero_point_energy_eV": 3.631, "atoms_Å": "Ta 0.000 0.000 0.000; C 2.530 2.777 0.947; C 1.606 2.712 -0.274; C 2.403 2.719 -1.583; C 0.559 3.830 -0.246; N 0.886 1.439 -0.207; H 3.257 1.951 0.938; H 3.088 3.725 0.932; H 1.950 2.733 1.881; H 1.734 2.638 -2.454; H 2.958 3.665 -1.667; H 3.130 1.893 -1.609; H 1.066 4.806 -0.292; H -0.031 3.793 0.682; H -0.121 3.756 -1.108; H -0.655 0.444 1.553"}}, {"species": "Ta(NtBu)H⁻", "spin": "doublet", "⟨S²⟩_in_ωB97M-V": 0.79, "spins_relaxed": ["doublet", "quartet"], "electronic_energies_of_other_low_spins_over_this_one_eV": {"quartet": {"ωB97M-V": 0.4, "PBE0-D3(BJ)": 0.18, "r²SCAN-D4": 0.18, "B2GP-PLYP-D3(BJ)": 0.34}}, "starts_relaxed": {"by the learned potential": 48, "by DFT": 6}, "in_ωB97X-D3(BJ)": {"parts": [{"part": "Ta", "count": 1, "Hirshfeld_charge_e": -0.2, "Hirshfeld_spin": 1.01}, {"part": "NtBu", "count": 1, "distances_Å": {"Ta–N": 1.786}, "Hirshfeld_charge_e": -0.54, "Hirshfeld_spin": -0.02}, {"part": "H", "count": 1, "distances_Å": {"Ta–H": 1.887}, "Hirshfeld_charge_e": -0.25, "Hirshfeld_spin": 0.01}], "angles_degrees": {"H–Ta–N": [126]}, "zero_point_energy_eV": 3.53, "atoms_Å": "Ta 0.000 0.000 0.000; C -1.178 3.488 1.291; C -2.034 2.377 0.655; C -2.582 2.864 -0.699; C -3.212 2.044 1.590; N -1.235 1.206 0.457; H -0.335 3.735 0.626; H -0.760 3.132 2.246; H -1.768 4.404 1.477; H -3.172 2.061 -1.170; H -3.222 3.759 -0.585; H -1.746 3.106 -1.374; H -2.827 1.681 2.556; H -3.821 1.239 1.149; H -3.855 2.926 1.767; H 1.531 0.336 -1.051"}}], "notes_on_the_results": {"doubts": ["ωB97M-V is 0.46 eV from CCSD(T) for e⁻ + Ta(NtBu)H → TaH + NtBu⁺ (rearranged) + 2 e⁻ (and over 0.35 eV for 1 more threshold), so the main value is unsure.", "CCSD(T) is unsure, since its triples move it by 0.67 eV for e⁻ + Ta(NtBu)H → TaH⁺ + NtBu + 2 e⁻.", "The methods disagree on the spin of Ta(NtBu)H: the triplet is lower in PBE0-D3(BJ), by up to 0.04 eV. The relaxed Ta(NtBu)H is taken as the singlet in every method.", "In ωB97M-V, Ta(NtBu)H is a mixture of spins (⟨S²⟩ is 0.61, against 0.00 for a pure singlet), and no energy is corrected for that.", "The run of Ta(NtBu)H with spin–orbit coupling didn't converge in its own spin, so its values lack that shift.", "In the reference determinant of CCSD(T), Ta(NtBu)H⁻ is a mixture of spins (⟨S²⟩ is 0.96, against 0.75 for a pure doublet), which makes CCSD(T) and B2GP-PLYP-D3(BJ) less sure.", "The methods disagree on the spin of TaH: the quintet is lower in PBE0-D3(BJ) and r²SCAN-D4, by up to 0.21 eV. The relaxed TaH is taken as the triplet in every method.", "The methods disagree on the spin of Ta(NtBu)⁺: the triplet is lower in PBE0-D3(BJ) and r²SCAN-D4, by up to 0.06 eV. The relaxed Ta(NtBu)⁺ is taken as the singlet in every method.", "In ωB97M-V, Ta(NtBu)⁺ is a mixture of spins (⟨S²⟩ is 0.63, against 0.00 for a pure singlet), and no energy is corrected for that.", "In the reference determinant of CCSD(T), Ta(NtBu)⁻ is a mixture of spins (⟨S²⟩ is 2.20, against 2.00 for a pure triplet), which makes CCSD(T) and B2GP-PLYP-D3(BJ) less sure.", "In the reference determinant of CCSD(T), Ta(NtBu)H⁻ at the neutral's structure is a mixture of spins (⟨S²⟩ is 1.08, against 0.75 for a pure doublet), which makes CCSD(T) and B2GP-PLYP-D3(BJ) less sure.", "In ωB97M-V, Ta(NtBu)H at the anion's structure is a mixture of spins (⟨S²⟩ is 0.71, against 0.00 for a pure singlet), and no energy is corrected for that.", "The run of Ta(NtBu)H at the anion's structure with spin–orbit coupling didn't converge in its own spin, so its values lack that shift."]}, "run_times": ["search over shapes, conformers and spins, with the learned potential OrbMol-v2, 3 runs (14 to 16 atoms): 24 to 91 s each on 4 vCPUs (AMD EPYC).", "ωB97X-D3(BJ) relaxations of a neutral species, with its vibrations, and its single points in four functionals and with spin–orbit coupling, and its ions at that structure, its Hartree–Fock orbitals and its dipole in small fields, in PySCF, 2 runs (15 to 16 atoms): 1,740 to 1,774 s each on 8 vCPUs (AMD EPYC).", "CCSD(T) in a quadruple-zeta basis, in PySCF, 12 runs (15 to 16 atoms): 2,338 to 6,624 s each on 16 vCPUs (AMD EPYC, Intel Xeon).", "search over the ions' shapes, conformers and spins, with the learned potential OrbMol-v2, 3 runs (14 to 16 atoms): 40 to 147 s each on 4 vCPUs (AMD EPYC).", "ωB97X-D3(BJ) relaxations of a cation, with its vibrations, and its single points in four functionals and with spin–orbit coupling, in PySCF, 2 runs (15 to 16 atoms): 792 to 1,003 s each on 8 vCPUs (AMD EPYC).", "ωB97X-D3(BJ) relaxations of an anion, with its vibrations, and its single points in four functionals and with spin–orbit coupling, in PySCF, 2 runs (15 to 16 atoms): 1,563 to 2,036 s each on 8 vCPUs (AMD EPYC, Intel Xeon).", "ωB97X-D3(BJ) relaxations of a neutral species, with its vibrations, and its single points in four functionals and with spin–orbit coupling, and its ions at that structure, its Hartree–Fock orbitals and its dipole in small fields, in PySCF, 3 runs (1 to 14 atoms): 6 to 732 s each on 4 vCPUs (AMD EPYC).", "CCSD(T) in a quadruple-zeta basis, in PySCF, 6 runs (1 to 2 atoms): 4 to 78 s each on 4 vCPUs (AMD EPYC).", "ωB97X-D3(BJ) relaxations of a cation, with its vibrations, and its single points in four functionals and with spin–orbit coupling, in PySCF, 3 runs (1 to 14 atoms): 4 to 588 s each on 4 vCPUs (AMD EPYC).", "ωB97X-D3(BJ) relaxations of an anion, with its vibrations, and its single points in four functionals and with spin–orbit coupling, in PySCF, 3 runs (1 to 14 atoms): 4 to 656 s each on 4 vCPUs (AMD EPYC).", "CCSD(T) in a quadruple-zeta basis, in PySCF, 6 runs (14 atoms): 559 to 909 s each on 8 vCPUs (AMD EPYC, Intel Xeon).", "a repeat of two charges' ωB97M-V single points, for the orbital between them, in PySCF, 3 runs (16 atoms): 184 to 223 s each on 8 vCPUs (AMD EPYC, Intel Xeon)."]}